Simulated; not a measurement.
{"material": "amorphous Ge₂₁Te₄₅S₃₄", "family": "selector and phase-change alloys", "design": {"base": "Te", "second": "Ge", "second_percent": 21, "third": "S", "third_percent": 34, "fourth": null, "fourth_percent": 0}, "nominal_atomic_percent": {"Ge": 21.0, "S": 34.0, "Te": 45.0}, "method": "One cell of this glass, which learned potentials quenched from the melt and DFT then relaxed. One cell's values scatter about the glass's. The melts were cooled under a load, which was chosen to bring six trial glasses near their measured densities. So fast a quench leaves more disorder than a real glass has, and the composition may really crystallise or unmix. VASP then calculated the cells in r²SCAN+rVV10 at one k-point, without spin. A cell counts as relaxed if no force is over 0.15 eV/Å. A learned potential proposes how the ions follow a strain or a field, and directions in which it slides are pinned. That can leave one cell's modulus a fifth too high. The moduli are Voigt's averages, an upper bound. Neighbours are counted within 0.4 Å of the sum of their covalent radii but not across four-membered rings, and their means are over the atoms. The mean bond length averages each kind of bond's median. The formation energy is from the elements' crystals and molecules, whose runs had their own cutoff and k-meshes, with no correction. The electrons' responses are plain r²SCAN's. The spectrum is of independent electrons on a finer mesh, with the empty bands raised by HSE06's shift. Tauc's line is fitted where α is 100,000 to 400,000 per cm. The index is at 1550 nm, from that spectrum alone. The index leaves out the defects' absorption, below the Tauc gap or under 0.25 eV in r²SCAN. A nearly gapless cell's index can be a fifth from the others'.", "check_against_measurements": {"summary": "Against measurements on chalcogenide films and glasses, this method's mean error, and its root-mean-square error in a change, were: density 3% low and 4% (32 cases, and 1 with no value); Young's modulus 14% low and 20% (32 cases); index 7% high and 11% (18 cases); dielectric constant κ 4% high and 24% (8 cases, and 2 with no value); Tauc gap 22% low and 29% (27 cases). Over amorphous materials of all sorts, they were 1% high and 2% for 50 bond lengths, and 1% high and 13% for 53 coordination numbers. Between like materials the Tauc gap did no better than predicting no change. There were too few cases to judge dielectric constant κ. No formation energy or thermal conductivity was compared.", "properties": {"density": {"bar": "met", "least_change_taken_as_resolved": "10%"}, "Young's modulus": {"bar": "missed, with an error in a change of 20%, against a bar of 13% and 44% for predicting no change", "least_change_taken_as_resolved": "22%"}, "refractive index": {"bar": "missed, with an error in a change of 11%, against a bar of 3.5% and 22% for predicting no change", "least_change_taken_as_resolved": "13%"}, "mean bond length": {"bar": "missed, with an error in a change of 2.7% among films, against a bar of 2% and 22% for predicting no change", "least_change_taken_as_resolved": "4%"}, "mean coordination number": {"bar": "missed, with an error in a change of 13% (15% among films), against a bar of 10% and 69% for predicting no change", "least_change_taken_as_resolved": "17%"}}, "failed": {"Tauc gap, between like materials": "an error in a change of 29%, against a bar of 9% and 24% for predicting no change"}}, "atoms_in_the_cell": {"Ge": 21, "S": 34, "Te": 45}, "density_g_per_cm3": 4.384, "youngs_modulus_gpa": 20.026, "mean_coordination": 2.54, "mean_bond_length_angstrom": 2.497, "formation_energy_ev_per_atom": -0.085, "static_dielectric_constant": 19.241, "refractive_index": 3.477, "tauc_gap_ev": 0.82, "bulk_modulus_gpa": 14.97, "shear_modulus_gpa": 7.841, "electronic_dielectric_constant": 11.037, "hse06_gap_between_levels_at_gamma_ev": 0.8, "failures": [], "structure_from_the_learned_potential": {"cubic_cell_side_angstrom": 14.566, "positions_angstrom": {"Ge": [[8.378, 2.441, 12.206], [3.702, 6.36, 10.401], [6.49, 8.462, 10.529], [4.071, 6.245, 6.296], [10.978, 5.098, 8.077], [11.645, 8.052, 11.159], [12.688, 7.321, 6.001], [5.36, 11.941, 0.937], [2.812, 9.419, 1.516], [7.09, 4.19, 3.433], [6.604, 5.686, 12.622], [11.59, 3.114, 10.524], [2.573, 9.05, 5.102], [14.09, 9.454, 3.449], [11.233, 8.85, 13.999], [5.892, 8.7, 14.207], [8.825, 4.483, 5.69], [5.775, 0.158, 13.414], [12.078, 9.562, 7.862], [9.957, 2.236, 3.271], [10.875, 9.631, 2.245]], "S": [[12.332, 5.134, 6.256], [13.816, 8.146, 7.77], [7.502, 6.435, 10.718], [3.374, 11.526, 1.887], [6.691, 3.831, 5.638], [10.702, 9.374, 9.609], [2.92, 7.947, 3.191], [7.149, 3.745, 13.568], [10.486, 10.757, 0.343], [4.364, 8.386, 9.828], [0.985, 14.272, 0.718], [6.621, 10.104, 1.182], [7.835, 2.335, 2.481], [4.395, 5.649, 12.403], [9.921, 7.779, 12.584], [0.863, 10.476, 4.931], [5.063, 12.576, 13.359], [9.031, 5.936, 7.376], [3.728, 8.165, 14.451], [2.203, 7.459, 6.638], [7.098, 6.854, 14.494], [10.078, 2.641, 5.515], [12.687, 11.626, 7.497], [10.92, 8.663, 6.182], [10.324, 3.499, 12.331], [6.542, 9.743, 12.354], [10.27, 3.055, 8.701], [11.641, 7.746, 1.326], [9.09, 8.977, 3.385], [1.532, 6.456, 10.883], [8.869, 5.554, 3.724], [12.277, 10.766, 3.565], [13.728, 7.298, 4.044], [13.011, 9.088, 12.663]], "Te": [[0.483, 12.419, 12.55], [1.982, 0.269, 2.765], [7.369, 10.003, 8.618], [7.237, 2.224, 9.918], [8.083, 11.064, 4.013], [1.737, 11.309, 8.326], [9.493, 11.952, 6.275], [13.362, 5.121, 13.605], [2.124, 14.394, 11.232], [11.186, 12.191, 11.546], [12.929, 14.289, 1.74], [0.293, 9.627, 0.965], [11.429, 3.977, 2.044], [12.533, 5.646, 10.187], [0.736, 2.17, 12.27], [4.86, 1.342, 11.245], [2.767, 3.016, 14.028], [5.718, 13.548, 7.615], [1.031, 3.685, 7.932], [12.984, 0.889, 10.325], [6.075, 7.842, 5.834], [3.271, 2.009, 7.793], [11.871, 14.468, 12.987], [1.74, 14.421, 6.746], [6.509, 13.774, 2.308], [0.635, 6.017, 0.897], [7.496, 12.319, 10.195], [8.133, 14.312, 6.255], [3.986, 13.529, 5.34], [1.051, 8.813, 10.189], [10.423, 14.295, 3.078], [2.135, 10.245, 12.342], [13.786, 11.917, 9.801], [9.866, 13.48, 9.463], [3.386, 4.49, 4.426], [4.762, 1.082, 1.092], [12.985, 2.491, 0.27], [14.154, 0.178, 4.236], [3.813, 12.22, 9.781], [8.396, 0.189, 13.482], [4.689, 10.292, 5.848], [13.66, 1.826, 7.608], [5.033, 5.322, 2.4], [1.427, 3.473, 1.797], [4.62, 4.836, 8.483]]}}, "structure_relaxed_by_dft": {"cubic_cell_side_angstrom": 14.683, "positions_angstrom": {"Ge": [[8.22, 2.509, 12.332], [3.79, 6.635, 10.248], [6.567, 8.651, 10.556], [4.095, 6.306, 6.306], [11.127, 5.363, 8.221], [11.711, 7.782, 11.398], [12.832, 7.27, 6.017], [5.31, 12.02, 1.099], [2.766, 9.494, 1.575], [7.18, 4.247, 3.462], [6.515, 5.854, 12.65], [11.433, 3.182, 10.719], [2.6, 9.106, 5.108], [14.221, 9.5, 3.516], [11.321, 8.658, 14.217], [5.866, 8.853, 14.287], [8.945, 4.588, 5.721], [5.757, 0.119, 13.599], [12.21, 9.356, 8.066], [9.998, 2.217, 3.359], [10.98, 9.53, 2.334]], "S": [[12.325, 5.14, 6.21], [13.917, 7.935, 7.92], [7.487, 6.564, 10.766], [3.312, 11.594, 2.004], [6.793, 3.942, 5.667], [10.79, 8.982, 9.773], [2.842, 7.958, 3.195], [6.954, 3.867, 13.615], [10.552, 10.582, 0.383], [4.495, 8.637, 9.66], [1.029, 14.262, 0.948], [6.601, 10.181, 1.231], [7.889, 2.344, 2.539], [4.308, 6.055, 12.359], [9.983, 7.567, 12.808], [0.854, 10.517, 5.042], [5.049, 12.653, 13.63], [9.091, 6.022, 7.38], [3.669, 8.361, 14.532], [2.234, 7.504, 6.664], [7.021, 6.969, 14.554], [10.158, 2.691, 5.582], [12.739, 11.483, 7.857], [11.128, 8.721, 6.23], [10.213, 3.511, 12.553], [6.494, 9.906, 12.416], [10.344, 3.239, 8.816], [11.786, 7.623, 1.449], [9.153, 9.014, 3.494], [1.58, 6.769, 10.549], [9.015, 5.571, 3.69], [12.363, 10.769, 3.597], [13.913, 7.329, 4.075], [13.082, 8.869, 12.82]], "Te": [[0.517, 12.686, 12.791], [2.027, 0.606, 2.838], [7.66, 10.138, 8.66], [7.294, 2.2, 9.983], [8.373, 11.25, 3.886], [1.847, 11.685, 8.267], [9.622, 11.993, 6.302], [12.899, 5.018, 13.609], [2.077, 14.57, 11.219], [11.327, 12.278, 11.668], [13.218, 14.27, 1.929], [0.256, 9.828, 1.036], [11.594, 3.87, 2.157], [12.898, 5.467, 10.679], [0.839, 2.201, 12.379], [4.932, 1.106, 11.274], [3.176, 3.053, 13.753], [5.88, 13.673, 7.305], [1.246, 3.641, 8.208], [13.091, 1.152, 10.575], [6.081, 7.857, 5.62], [3.354, 1.765, 8.004], [11.954, 14.508, 13.325], [1.991, 14.424, 6.7], [6.332, 13.916, 2.525], [0.519, 6.234, 14.491], [7.602, 12.482, 10.149], [8.334, 14.417, 6.275], [4.242, 13.951, 4.875], [0.908, 9.125, 10.251], [10.537, 14.425, 3.121], [2.002, 10.395, 12.552], [13.859, 12.004, 10.04], [9.993, 13.646, 9.615], [3.536, 4.399, 4.552], [4.603, 1.286, 0.971], [13.06, 2.119, 0.575], [14.397, 0.031, 4.435], [3.781, 12.287, 10.0], [8.35, 0.293, 13.719], [4.774, 10.293, 5.82], [13.751, 2.057, 7.939], [5.037, 5.251, 2.436], [1.711, 4.229, 1.165], [4.663, 4.919, 8.495]]}}, "run_times": ["melt and quench on a learned NEP in LAMMPS, and an anneal on PET-MAD-S 1.6, 6 runs (100 atoms): 2,060 to 2,204 s each on 4 vCPUs (AMD EPYC).", "r²SCAN+rVV10 relaxation in VASP, 6 runs (100 atoms): 733 to 1,807 s each on 16 vCPUs (AMD EPYC, Intel Xeon).", "r²SCAN response to a field in VASP, 3 runs (100 atoms): 1,658 to 3,695 s each on 16 vCPUs (AMD EPYC, Intel Xeon).", "r²SCAN+rVV10 force constants in VASP, 3 runs (100 atoms): 569 to 892 s each on 16 vCPUs (AMD EPYC, Intel Xeon).", "r²SCAN+rVV10 elastic constants in VASP, 6 runs (100 atoms): 828 to 1,270 s each on 16 vCPUs (AMD EPYC, Intel Xeon).", "HSE06 levels in VASP, 4 runs (100 atoms): 163 to 213 s each on 16 vCPUs (AMD EPYC, Intel Xeon).", "r²SCAN optical spectrum in VASP, 4 runs (100 atoms): 552 to 891 s each on 16 vCPUs (AMD EPYC, Intel Xeon).", "r²SCAN response to a field in VASP, with no result: 175 s on 16 vCPUs (AMD EPYC)."]}